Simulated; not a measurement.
{"formula": "RaZnCm2S5", "space_group": "I4/mcm", "property": "orbital make-up of the electronic states", "method": {"name": "r²SCAN, with Löwdin's projections of the states", "program": "our DFT code", "known_error": "In our tests on 61 crystals, our DFT code and VASP agreed within 0.05 eV on a centre and 1 point on a share nine times in ten, but another choice of orbitals often changes a share by 10 to 60% of itself, and typically moves a centre by 0.1 eV, or by 0.3 for an early metal's d and 0.7 for a metal's p."}, "notes": ["Our DFT code projects the states on free atoms' orbitals, made orthogonal by Löwdin's method, and our own script averages over energy, so counts and shares are approximate.", "A shell's centre is the mean energy of the middle 80% of its filled states, over all its element's atoms, and its marks are the means around their 10% and 90% points. Its count includes its share of the bonds, so a formally empty shell has one too.", "In our tests against measurement (in arXiv:1505.05245 and arXiv:2007.11150), r²SCAN put the d states of Zn and Cd 1.6 to 3.2 eV too high.", "In reality the 5f states of Cm are much changed by spin–orbit coupling and by correlation, which are left out, so their figures are only a rough guide.", "The shares of the highest filled and the lowest empty state are means over any states that are degenerate with them. Those within 0.3 eV can differ, since a flatter band nearby can outweigh that state.", "The rest of the states lies in shells that aren't named, such as most elements' outer s, or in no orbital, as between the atoms. Most metals' empty p shells aren't projected on, so their neighbours' counts and shares take in part of that weight.", "The empty d shell of Ra is projected on for the shares, and not for the counts.", "The d shells of Ra and Cm are wide enough to take in part of the neighbours' states, so their weight in the filled states can be too high.", "The remaining notes are on the crystal's structure and ground state.", "Nearly all the compounds of Cm and Ra from which the hull is built are copies of like elements' compounds, so a missing competing phase is likelier than usual.", "The gap in r²SCAN is typically 20 to 30% too narrow, by our tests.", "r²SCAN can choose the wrong magnetic order, or give one to a crystal that really has none."], "structure": {"cell": {"a": 7.856, "c": 13.684}, "sites": [["Ra", "4a", 0, 0, 0.25], ["Zn", "4b", 0, 0.5, 0.25], ["Cm", "8h", 0.1627, 0.6627, 0], ["S", "4c", 0, 0, 0], ["S", "16l", 0.1472, 0.6472, 0.3684]], "relaxed_in": "r²SCAN", "starting_structure": "a guess, made by putting other elements into another crystal's structure, with its cell estimated from like compounds, by learned potentials and a fit to DFT's volumes"}, "values": {"filled_shells": {"Zn 3d": {"electrons_per_atom": 10.0, "centre_eV": -6.64, "lower_mark_eV": -6.7, "upper_mark_eV": -6.0}, "Cm 6d": {"electrons_per_atom": 1.9, "centre_eV": null, "lower_mark_eV": null, "upper_mark_eV": -1.1}, "Cm 5f": {"electrons_per_atom": 7.1, "centre_eV": -2.68, "lower_mark_eV": -3.0, "upper_mark_eV": -1.9}, "S 3p": {"electrons_per_atom": 4.9, "centre_eV": -2.19, "lower_mark_eV": -4.3, "upper_mark_eV": -0.6}}, "shares_within_0.3_eV_of_the_valence_band_top_percent": {"S 3p": 88, "Cm 5f": 4, "Cm 6d": 3, "Ra 6d": 2, "Zn 3d": 1, "the rest": 2}, "shares_within_0.3_eV_of_the_conduction_band_bottom_percent": {"Cm 6d": 58, "Cm 5f": 23, "S 3p": 5, "Ra 6d": 4, "the rest": 10}, "shares_of_the_highest_filled_state_percent": {"S 3p": 92, "Cm 5f": 4, "Zn 3d": 2, "the rest": 2}, "shares_of_the_lowest_empty_state_percent": {"Cm 6d": 70, "Cm 5f": 8, "S 3p": 4, "Ra 6d": 3, "the rest": 14}}, "ground_state": {"method": "r²SCAN", "program": "our DFT code", "energy_above_hull_meV_per_atom": 24, "magnetic_order": "antiferromagnetic"}, "notes_on_the_results": {"notes": ["Part of Cm 6d lies far down, among the s bands, which pull its lower mark down to −12.1 eV, and can pull its centre too, which comes out at −4.17 eV, so neither is given as a value.", "Energies are from the valence-band top, and states are counted down to −12 eV, or −17 for Zn 3d, Cm 6d and S 3p. A shell may have gaps between its marks, so its centre is a mean and needn't be a level. Weight in a distant band can pull a mark far out, and the centre too."]}, "run_times": {"this_property": ["Our DFT code, r²SCAN single point with density of states, 2 runs (18 atoms, 4×4×4 k-mesh, 8×8×8 k-mesh for the density of states, spin-polarised): 44 s to 2.1 min each on 16 vCPUs.", "Of these, the runs added for the analysis of the shells (methods run: r²SCAN) used 12 vCPU-minutes.", "Of these, the runs added for the analysis of the band edges (methods run: r²SCAN) used 34 vCPU-minutes.", "A calculation may also rest on runs that weren't added for it."]}}